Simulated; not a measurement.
{"formula": "Y2Ga12Al", "space_group": "P4/nbm", "property": "relaxed structure and formation energy", "method": {"name": "r²SCAN", "program": "dft", "known_error": "On alloys and other crystals with few anions or none in our tests, it missed measured formation enthalpies by 0.05 eV per atom and volumes by 1.5% on average. Its competing phases and elements may have used any of our builds. Put on one zero, their energies agreed within 0.13 meV per atom in nine of ten, but about one magnetic run in fifty ended in another state."}, "notes": ["A learned potential took the relaxation's first steps, and DFT finished it. No distortion of lower symmetry was looked for, except any that an order of spins or orbitals brings, so the crystal may be unstable against one.", "The hull is built from a list of measured and predicted phases of these elements, in the same method. Most of those were relaxed by a learned potential and then loosely by DFT, which in a few left the potential's cell as it was.", "In our tests the cohesive energies of 22 transition metals missed by 0.4 eV per atom on average, and a compound carries its elements' errors in proportion.", "The states at the Fermi level are averaged over about 0.1 eV.", "A label such as Ga1 counts that element's sites, in the structure's order.", "The formation energy is relative to hcp Y (ferromagnetic in r²SCAN, unlike the real metal; the moments lower that metal by about 40 meV per Y atom), α-Ga and fcc Al.", "Our list of phases has no other structure of this formula, so none was compared."], "structure": {"origin_choice": 2, "cell": {"a": 5.821, "c": 16.803}, "sites": [["Y", "4h", 0.75, 0.25, 0.275], ["Ga", "4g", 0.25, 0.25, 0.2015], ["Ga", "4g", 0.25, 0.25, 0.3469], ["Ga", "8m", 0.0008, 0.9992, 0.1052], ["Ga", "8m", 0.0692, 0.9308, 0.5666], ["Al", "2c", 0.75, 0.25, 0]], "relaxed_in": "r²SCAN", "before_relaxation": {"source": "a calculated one from the Alexandria database", "space_group": "P4/nbm", "origin_choice": 2, "cell": {"a": 5.887, "c": 16.979}, "sites": [["Y", "4h", 0.75, 0.25, 0.2737], ["Ga", "4g", 0.25, 0.25, 0.2017], ["Ga", "4g", 0.25, 0.25, 0.3472], ["Ga", "8m", 0.0015, 0.9985, 0.1043], ["Ga", "8m", 0.0746, 0.9254, 0.5663], ["Al", "2c", 0.75, 0.25, 0]]}}, "values": {"formation_energy_eV_per_atom": -0.273, "energy_above_hull_meV_per_atom": 49, "cohesive_energy_eV_per_atom": 3.33, "band_gap_eV": 0.0, "states_at_fermi_level_per_eV_per_atom": 0.17, "unenhanced_sommerfeld_coefficient_mJ_per_K2_per_mol_of_atoms": 0.39, "density_g_per_cm3": 6.08, "volume_Å3_per_atom": 18.98, "magnetic_order": "none", "dimensions_of_bonding": 3, "is_polar": false, "nearest_neighbours_Å": {"Ga–Ga": 2.44, "Ga–Al": 2.71, "Y–Ga": 3.05}, "neighbours": {"Y": "14 Ga at 3.05 to 3.52 Å", "Ga1": "5 Ga (1 at 2.44 and 4 at 2.62 Å) and 4 Y at 3.16 Å", "Ga2": "5 Ga (1 at 2.44 and 4 at 2.58 Å) and 4 Y at 3.15 Å", "Ga3": "6 Ga (2 at 2.62 and 4 at 2.91 Å), 2 Al at 2.71 and 2.72 Å and 2 Y at 3.52 Å", "Ga4": "10 Ga (3 at 2.51 to 2.58 and 7 at 2.98 to 3.07 Å) and 1 Y at 3.05 Å", "Al": "8 Ga (4 at 2.71 and 4 at 2.72 Å) [cube]"}, "lowest_mixture_of_other_formulas": [{"formula": "YGa6", "space_group": "P4/nbm", "share_of_atoms": 0.933, "formation_energy_eV_per_atom": -0.345, "structure_is_from": "the Materials Project"}, {"formula": "Al", "share_of_atoms": 0.067}], "energy_above_that_mixture_meV_per_atom": 49}, "notes_on_the_results": {"notes": ["No moments survive from a start with parallel spins."]}, "run_times": {"relaxation_and_ground_state": ["The learned potential PET-MAD, first guess at the structure, which DFT may not use (30 atoms): 20 s on 4 vCPUs (AMD EPYC).", "r²SCAN single point, 2 runs (30 atoms): 26 s (72 k-points, light settings) and 62 s (16 k-points, spin-polarised) on 4 vCPUs (Intel Xeon).", "r²SCAN single point, 2 runs (30 atoms): 18 s (72 k-points, spin-polarised, light settings) and 20 s (144 k-points) on 16 vCPUs (Intel Xeon).", "r²SCAN relaxation (30 atoms, 100 k-points, 6 steps): 28 s on 16 vCPUs (Intel Xeon).", "r²SCAN single point with band energies (30 atoms, 100 k-points, bands at 63 k-points): 41 s on 16 vCPUs (Intel Xeon).", "Together these used 36 vCPU-minutes."]}}